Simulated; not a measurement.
{"formula": "Ce4Pa3UN8", "space_group": "R-3m", "property": "plasma frequency and Fermi velocity", "method": {"name": "r²SCAN", "program": "The DFT code and BoltzTraP2 26.3.1", "known_error": "In our tests on 28 metals, its plasma frequencies missed the measured ones by 13% in the median and were mostly too high, most of all in the magnets Fe and FeSn, at 1.7 and 2.6 times the measured."}, "notes": ["BoltzTraP2 interpolated the bands from 4579 irreducible k-points. The sums over the Fermi surface are at 300 K, without spin–orbit coupling. The plasma frequency is Drude's, unscreened. All electrons are taken to have one mean free path λ, which isn't calculated. Correlations that make electrons heavier are left out.", "In reality an actinide's 5f bands are much changed by spin–orbit coupling and by correlation, which are left out, so these figures are only a rough guide wherever those bands reach the Fermi level.", "These are the figures of the magnetic order that is given, and can change much with that order.", "Where Ce's 4f states lie at the Fermi level, their correlation can make the real velocity and plasma frequency far lower.", "The remaining notes are on the crystal's structure and ground state.", "Few compounds of Pa have been made, so a missing competing phase is likelier than usual.", "r²SCAN leaves the 4f electron of trivalent Ce at the Fermi level, which can make an insulator a metal. A partly filled 4f shell has several states in r²SCAN, and a calculation can end in one that is up to 0.1 eV per atom above the lowest.", "A partly filled 5f shell has several states in r²SCAN, and a calculation can end in one that is up to 0.1 eV per atom above the lowest, with another gap and another ranking of the magnetic orders. In our tests, r²SCAN's volumes for metals with moments on uranium ran from 4% too small to 7% too large. In our tests against measurement, r²SCAN bound U₂N₃ too strongly, by 0.12 to 0.15 eV per atom, though it had UN's formation energy right.", "DFT can miss strong correlation in the 5f bands of protactinium and uranium, so the real states at the Fermi level may be quite different.", "r²SCAN can give a metal moments that are too large, or that the real one lacks, and can choose the wrong order."], "caution": "The crystal's structure or ground state is in some doubt; see the notes after the results.", "values": {"plasma_frequency_eV": 2.4, "rms_fermi_velocity_1e5_m_per_s": 2.42, "resistivity_times_mean_free_path_1e-16_ohm_m2": 22.9, "lowest_plasma_frequency_eV": 2.34, "highest_plasma_frequency_eV": 2.51, "resistivity_times_mean_free_path_along_best_axis_1e-16_ohm_m2": 21.2, "resistivity_times_mean_free_path_along_worst_axis_1e-16_ohm_m2": 23.9, "spin_polarisation_of_current_percent": -20}, "structure": {"cell": {"a": 7.087, "c": 17.309}, "sites": [["Ce", "3a", 0, 0, 0], ["Ce", "9e", 0.5, 0, 0], ["Pa", "9d", 0.5, 0, 0.5], ["U", "3b", 0, 0, 0.5], ["N", "6c", 0, 0, 0.2397], ["N", "18h", 0.164, 0.836, 0.5719]], "relaxed_in": "r²SCAN", "starting_structure": "a calculated one from the Alexandria database"}, "ground_state": {"method": "r²SCAN", "program": "dft", "energy_above_hull_meV_per_atom": 3, "magnetic_order": "ferrimagnetic"}, "notes_on_the_results": {"notes": ["The plasma frequency is 2.34 eV in the ab plane and 2.51 along c, with a root mean square of 2.40.", "The resistivity times λ is 23.9 × 10⁻¹⁶ Ω m² in the ab plane and 21.2 along c, with a harmonic mean of 22.9.", "The mean plasma frequency is 1.52 eV for the majority spin and 1.85 eV for the minority spin, which add in squares. In these sums the two spins have 0.26 and 0.33 states per eV and atom, with root-mean-square velocities of 2.30 and 2.52 × 10⁵ m/s. With one relaxation time, the current's spin polarisation is 20%, in favour of the minority spin.", "The remaining notes are on the crystal's structure and ground state.", "The ground state's moments on uranium are the spins alone, without the orbital moments that spin–orbit coupling brings. The real moments on uranium, and their order, may be quite different, and in many such metals they vanish."]}, "run_times": {"this_property": ["r²SCAN single point with band energies, 23 runs (16 atoms, 1,024 k-points, spin-polarised): from 50 s (bands at 44 k-points) to 6.3 min (bands at 413 k-points) on 16 vCPUs (Intel Xeon), summing to 56 min.", "BoltzTraP2, band interpolation and Boltzmann transport, 5 runs (16 atoms): from 5 s (22 bands, 44 irreducible k-points) to 33 s (23 bands, 1,652 irreducible k-points) on 4 vCPUs (AMD EPYC), summing to 60 s.", "BoltzTraP2, band interpolation and Boltzmann transport (16 atoms, 23 bands, 4,579 irreducible k-points): 86 s on 32 vCPUs (AMD EPYC).", "Together these used 16 vCPU-hours."]}}